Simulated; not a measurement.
{"formula": "Na2PtS2", "space_group": "Cmc2_1", "property": "infrared spectrum", "method": {"name": "r²SCAN, from the harmonic vibrations at Γ and the Born charges", "program": "dft", "known_error": "In our tests of r²SCAN on 200 measured infrared and Raman lines of 41 crystals, half of the frequencies were within 1.6% and nine in ten within 7%, soft ones worst, but no intensity was compared with a measurement."}, "notes": ["By symmetry, the optical modes are 5A2, seen in Raman spectra alone; and 9A1 + 4B1 + 9B2, seen in both Raman and infrared spectra.", "Only a few kinds of bond are examined in naming a mode's motion, so it may also stretch others.", "The lines are at their harmonic, transverse frequencies. Stability away from Γ wasn't calculated. Intensities are areas, averaged over directions and for a mole of the formula as it's written. A relative one has the largest as 100, and is null where symmetry forbids the line. Brackets give the direction of the field that is absorbed. Only the main shares of the kinetic energy are given.", "The values leave out spin–orbit coupling.", "The remaining notes are on the crystal's structure and ground state.", "The gap in r²SCAN is typically 20 to 30% too narrow, by our tests."], "values": {"infrared_active_lines": 22, "strongest_line_cm-1": 312, "its_intensity_km_per_mol": 214, "total_intensity_km_per_mol": 867, "highest_polar_longitudinal_frequency_cm-1": 357, "lines": [{"frequency_cm-1": 29, "symmetry": "A2", "relative_intensity": null, "raman_active": true, "kinetic_energy": "Pt 69%, S 21%"}, {"frequency_cm-1": 47, "symmetry": "A1 (∥ c)", "relative_intensity": 0, "raman_active": true, "kinetic_energy": "Pt 75%, S 17%"}, {"frequency_cm-1": 66, "symmetry": "B2 (∥ b)", "relative_intensity": 0, "raman_active": true, "kinetic_energy": "Pt 83%, S 16%"}, {"frequency_cm-1": 89, "symmetry": "A1 (∥ c)", "relative_intensity": 10, "raman_active": true, "kinetic_energy": "S 51%, Na 45%"}, {"frequency_cm-1": 99, "symmetry": "A2", "relative_intensity": null, "raman_active": true, "kinetic_energy": "Na 98%"}, {"frequency_cm-1": 103, "symmetry": "B1 (∥ a)", "relative_intensity": 28, "raman_active": true, "kinetic_energy": "Na 92%"}, {"frequency_cm-1": 109, "symmetry": "B2 (∥ b)", "relative_intensity": 0, "raman_active": true, "kinetic_energy": "Na 54%, S 43%"}, {"frequency_cm-1": 114, "symmetry": "A1 (∥ c)", "relative_intensity": 40, "raman_active": true, "kinetic_energy": "Na 84%"}, {"frequency_cm-1": 125, "symmetry": "B1 (∥ a)", "relative_intensity": 17, "raman_active": true, "kinetic_energy": "Na 92%"}, {"frequency_cm-1": 125, "symmetry": "A2", "relative_intensity": null, "raman_active": true, "kinetic_energy": "Na 92%"}, {"frequency_cm-1": 127, "symmetry": "B2 (∥ b)", "relative_intensity": 17, "raman_active": true, "kinetic_energy": "Na 63%, S 19%, Pt 17%"}, {"frequency_cm-1": 156, "symmetry": "A1 (∥ c)", "relative_intensity": 1, "raman_active": true, "kinetic_energy": "Na 80%"}, {"frequency_cm-1": 166, "symmetry": "B2 (∥ b)", "relative_intensity": 15, "raman_active": true, "kinetic_energy": "Na 69%, S 22%"}, {"frequency_cm-1": 169, "symmetry": "A1 (∥ c)", "relative_intensity": 0, "raman_active": true, "kinetic_energy": "Na 62%, S 25%"}, {"frequency_cm-1": 173, "symmetry": "B2 (∥ b)", "relative_intensity": 0, "raman_active": true, "kinetic_energy": "Na 92%"}, {"frequency_cm-1": 189, "symmetry": "A1 (∥ c)", "relative_intensity": 0, "raman_active": true, "kinetic_energy": "Na 59%, S 39%"}, {"frequency_cm-1": 206, "symmetry": "B2 (∥ b)", "relative_intensity": 6, "raman_active": true, "kinetic_energy": "Na 54%, S 42%"}, {"frequency_cm-1": 226, "symmetry": "B2 (∥ b)", "relative_intensity": 55, "raman_active": true, "kinetic_energy": "S 50%, Na 49%"}, {"frequency_cm-1": 232, "symmetry": "A1 (∥ c)", "relative_intensity": 15, "raman_active": true, "kinetic_energy": "S 56%, Na 43%"}, {"frequency_cm-1": 302, "symmetry": "A1 (∥ c)", "relative_intensity": 27, "raman_active": true, "kinetic_energy": "S 79%, Pt 19%", "motion": "stretches Pt–S"}, {"frequency_cm-1": 304, "symmetry": "B1 (∥ a)", "relative_intensity": 60, "raman_active": true, "kinetic_energy": "S 90%", "motion": "stretches Pt–S"}, {"frequency_cm-1": 305, "symmetry": "A2", "relative_intensity": null, "raman_active": true, "kinetic_energy": "S 94%", "motion": "stretches Pt–S"}, {"frequency_cm-1": 311, "symmetry": "B2 (∥ b)", "relative_intensity": 10, "raman_active": true, "kinetic_energy": "S 82%, Pt 18%", "motion": "stretches Pt–S"}, {"frequency_cm-1": 312, "symmetry": "A2", "relative_intensity": null, "raman_active": true, "kinetic_energy": "S 82%, Pt 17%", "motion": "stretches Pt–S"}, {"frequency_cm-1": 312, "symmetry": "B1 (∥ a)", "relative_intensity": 100, "raman_active": true, "kinetic_energy": "S 87%", "motion": "stretches Pt–S"}, {"frequency_cm-1": 353, "symmetry": "B2 (∥ b)", "relative_intensity": 0, "raman_active": true, "kinetic_energy": "S 98%", "motion": "stretches Pt–S"}, {"frequency_cm-1": 356, "symmetry": "A1 (∥ c)", "relative_intensity": 2, "raman_active": true, "kinetic_energy": "S 97%", "motion": "stretches Pt–S"}]}, "structure": {"cell": {"a": 3.56, "b": 10.368, "c": 10.844}, "sites": [["Na", "4a", 0, 0.0676, 0], ["Na", "4a", 0, 0.3282, 0.2156], ["Pt", "4a", 0, 0.3647, 0.8772], ["S", "4a", 0, 0.0506, 0.2593], ["S", "4a", 0, 0.2198, 0.4955]], "relaxed_in": "r²SCAN", "starting_structure": "a calculated one from the Materials Project"}, "ground_state": {"method": "r²SCAN", "program": "dft", "energy_above_hull_meV_per_atom": 0, "magnetic_order": "none"}, "notes_on_the_results": {"notes": ["The Born charges, as means over directions and each element's atoms, are 1.21 for Na, 0.52 for Pt and −1.47 for S. A line's dipole needn't follow from the mean Born charges, since their principal values run from −1.05 to 2.38 for Pt and from −2.30 to −0.95 for S."]}, "run_times": {"this_property": ["r²SCAN DFPT Γ-point phonons, permittivity and Born charges with their ground state (10 atoms, 80 k-points, further k-points of its own for the field's response): 40 s on 16 vCPUs (AMD EPYC)."]}}